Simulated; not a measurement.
{"formula": "NH4VBr3", "space_group": "P6_3", "property": "band gap", "method": {"name": "HSE06, without phonons or spin–orbit coupling", "program": "dft", "known_error": "In our tests on 44 magnetic insulators of 3d metals, HSE06 missed the measured gap, mostly an edge of absorption, by 0.7 eV on average, and was usually too wide."}, "notes": ["Whether the gap is direct is judged in the zone of the magnetic cell, which is twice as large as the crystal's primitive cell and folds its bands.", "Excitations within a partly filled d shell can absorb light far below this gap.", "The remaining notes are on the crystal's structure and ground state.", "r²SCAN+U+rVV10 can choose the wrong magnetic order, or give one to a crystal that really has none."], "structure": {"cell": {"a": 7.387, "c": 6.303}, "sites": [["N", "2b", "1/3", "2/3", 0], ["H", "2b", "1/3", "2/3", 0.1625], ["H", "6c", 0.2004, 0.5343, 0.949], ["V", "2a", 0, 0, 0.205], ["Br", "6c", 0.1254, 0.7974, 0.4545]], "relaxed_in": "r²SCAN+U+rVV10 (U = 1 eV on V)", "starting_structure": "a calculated one from the Open Quantum Materials Database"}, "values": {"band_gap_eV": 4.12, "gap_type": "indirect, but nearly direct", "least_direct_gap_eV": 4.14, "sizes_of_the_largest_moments_within_atomic_spheres_μB": {"V": 2.54}}, "ground_state": {"method": "r²SCAN+U+rVV10", "program": "dft", "energy_above_hull_meV_per_atom": 3, "band_gap_eV": 3.17, "magnetic_order": "antiferromagnetic"}, "run_times": {"this_property": ["HSE06 single point with band energies (36 atoms, 12 k-points, bands at 8 k-points, spin-polarised): 3.2 min on 16 vCPUs (Intel Xeon)."]}}